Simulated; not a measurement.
{"formula": "RbK2Gd(PO4)2", "space_group": "P-3m1", "property": "refractive index and optical absorption", "method": {"name": "r²SCAN by independent particles, moved to HSE06's gap, without excitons, local fields, phonons or spin–orbit coupling", "program": "dft", "known_error": "We have no test on magnets, and in our tests on 54 other crystals with direct gaps over 1.2 eV, it missed the refractive index measured below the gap by 3% on average."}, "notes": ["In a magnet one shift for all transitions is crude, and those within an ion's own shell, which colour many such crystals, are missing. r²SCAN misplaces the f levels of Gd, so the transitions from or to them are unreliable.", "The onsets share the error of HSE06's gap. In our tests on 19 crystals other than halides to which it gave over 6 eV, HSE06 missed the measured gap, mostly an edge of absorption, by 0.65 eV on average, and was usually too narrow.", "The remaining notes are on the crystal's structure and ground state.", "The gap in r²SCAN is typically 20 to 30% too narrow, by our tests.", "r²SCAN can choose the wrong magnetic order, or give one to a crystal that really has none."], "caution": "The crystal's structure or ground state is in some doubt; see the notes after the results.", "structure": {"cell": {"a": 5.707, "c": 7.738}, "sites": [["Rb", "1a", 0, 0, 0], ["K", "2d", "1/3", "2/3", 0.2715], ["Gd", "1b", 0, 0, 0.5], ["P", "2d", "1/3", "2/3", 0.7452], ["O", "2d", "1/3", "2/3", 0.9397], ["O", "6i", 0.1866, 0.8134, 0.6722]], "relaxed_in": "r²SCAN", "starting_structure": "a calculated one from the Open Quantum Materials Database"}, "values": {"refractive_index_at_long_wavelengths": 1.59, "electronic_permittivity": 2.53, "refractive_index_at_589_nm": 1.6, "birefringence_at_long_wavelengths": 0.003, "birefringence_at_589_nm": 0.003, "abbe_number": 78, "onset_of_direct_absorption_at_1_per_μm_eV": 6.81, "onset_above_band_gap_eV": 0.23, "onset_of_direct_absorption_at_10_per_μm_eV": 8.34, "direct_absorption_at_589_nm_per_μm": 0, "efficiency_of_an_ideal_solar_cell_0.5_μm_thick_by_direct_absorption_percent": 0.0}, "ground_state": {"method": "r²SCAN", "program": "dft", "energy_above_hull_meV_per_atom": 11, "magnetic_order": "ferromagnetic", "kind_of_order_is_decided_in_this_method": false}, "notes_on_the_results": {"notes": ["Every transition is moved up by 2.06 eV, which makes the least direct gap 6.70 eV, as in HSE06. The band gap in HSE06 is 6.57 eV, and without phonons nothing is absorbed between the two.", "The transition across r²SCAN's least direct gap, at A, is weak: its Kane energy 2|p|²/m is 0.01 eV, as a mean over polarisations (0.02 across c and 0.00 along c). That is summed over the 2 transitions within about 0.03 eV of the lowest. The first transition at that point whose mean Kane energy is 1 eV or more lies 1.69 eV higher.", "The polarisations' onsets lie close together: their spread, from where one reaches 1 per μm to where all do, is 0.02 eV.", "Up to 14 eV, the mean ε₂, smoothed by 0.1 eV, has peaks of 0.22 at 7.1 eV, 1.5 at 8.8 eV, 1.7 at 9.7 eV and 2.7 at 11.1 eV.", "The remaining notes are on the crystal's structure and ground state.", "The magnetic order is undecided, since the lowest states are too close to rank with confidence."]}, "run_times": {"this_property": ["HSE06 single point with band energies (14 atoms, 36 k-points, bands at 3 k-points, spin-polarised): 32 s on 16 vCPUs (Intel Xeon).", "r²SCAN single point with independent-particle optics (14 atoms, 240 k-points, 113 bands, k·p interpolation between the k-points, spin-polarised): 45 s on 16 vCPUs (Intel Xeon).", "r²SCAN single point with independent-particle optics (14 atoms, 240 k-points, 1 k-point for the optics, 41 empty bands, spin-polarised): 34 s on 16 vCPUs (Intel Xeon).", "Together these used 30 vCPU-minutes."]}}